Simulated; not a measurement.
{"formula": "Lu2TiO5", "space_group": "Pnma", "property": "Bader charges", "method": {"name": "r²SCAN, with Bader's analysis of the density", "program": "our DFT code", "known_error": "In our tests on over 100 crystals, our DFT code's and VASP's mean charges of an element differed by 0.01 e in the median, and by about 0.3 e at most, in perchlorates, where our DFT code's match a calculation with all the electrons."}, "notes": ["Sites are numbered by element in the order of the structure's list, and are given only where an element's atoms differ by 0.05 e or more.", "A Bader charge is not an oxidation state: in a salt it's usually smaller, and in an alloy it also counts how the atoms share the space.", "Our own script averages the atoms' charges, and gives any maximum of the density on a bond between two like atoms of a non-metal or metalloid to those atoms.", "The remaining notes are on the crystal's structure and ground state.", "In a wide-gap oxide of Ti, V, Nb, Ta, Mo or W, the gap in r²SCAN is typically 0 to 15% below the measured edge of absorption, by our tests."], "caution": "The crystal's structure or ground state is in some doubt; see the notes after the results.", "structure": {"cell": {"a": 7.251, "b": 3.573, "c": 15.155}, "sites": [["Lu", "4c", 0.0883, 0.25, 0.0895], ["Lu", "4c", 0.1444, 0.25, 0.7342], ["Ti", "4c", 0.1236, 0.25, 0.426], ["O", "4c", 0.2808, 0.25, 0.3292], ["O", "4c", 0.3472, 0.25, 0.5019], ["O", "4c", 0.3919, 0.25, 0.1493], ["O", "4c", 0.4216, 0.25, 0.9537], ["O", "4c", 0.4146, 0.25, 0.679]], "relaxed_in": "r²SCAN", "starting_structure": "a calculated one from the Materials Project"}, "values": {"mean_charges_e": {"Lu": 2.22, "Ti": 2.35, "O": -1.36}, "charges_of_unlike_sites_e": {"O1": -1.33, "O2": -1.38, "O3": -1.39, "O4": -1.23, "O5": -1.44}, "mean_basin_volumes_Å3": {"Lu": 11.9, "Ti": 7.0, "O": 13.5}}, "ground_state": {"method": "r²SCAN", "program": "our DFT code", "energy_above_hull_meV_per_atom": 15, "magnetic_order": "none"}, "notes_on_the_results": {"notes": ["The remaining notes are on the crystal's structure and ground state.", "The crystal lies 15 meV per atom above another structure of this formula, one from the Materials Project in space group Pnma too but with its atoms arranged differently."]}, "run_times": {"this_property": ["Our DFT code, r²SCAN single point with Bader charges (32 atoms, 96 k-points): 23 s on 16 vCPUs (AMD EPYC)."]}}